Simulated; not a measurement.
{"material": "amorphous Ga₂O₃", "defect": "interstitial F", "method": "These results are calculated by density functional theory, in the hybrid HSE06 unless a key names another functional. The film is modelled by 6 periodic cells, with no surface, which were chosen from 8 for a low energy and a wide gap. First the learned potential PET-MAD-S 1.6 quenched them from the melt at about 50 K/ps, with springs to keep hot anions from pairing. r²SCAN then aged each by keeping whichever of over 100 local disturbances lowered it, and r²SCAN+rVV10 relaxed it to zero stress. Plain r²SCAN then relaxed its atoms once more. Each site is a random hollow of a cell. The film only relaxes about the defect, and isn't melted or annealed with it, so an impurity that was there during growth may be bonded otherwise. The search can move the defect by a bond or more, and to another place at each charge. Our plane-wave PAW DFT code relaxed each charge at fixed volume and spin, first in r²SCAN (500 eV) from distorted starts and from the neighbouring charges' structures, and then in HSE06 (450 eV) from the best of those, at the k-point (¼, ¼, ¼), with Γ too for the band edges. Spin–orbit coupling and zero-point motion are left out. Charged cells have Kumagai and Oba's correction, and vertical levels that of Gake et al., both in our own code, with the film's dielectric constants from perturbation theory in r²SCAN, at Γ in one to three of its cells.", "known_error": "In our tests, mostly on vacancies, H and main-group guests in oxides and nitrides, a site's thermodynamic level in HSE06 moved by 0.05 eV in VASP at the same structures (root mean square), by 0.2 in a cell four times as large, and by 0.2 with 60% more starts, which moved a mean of six sites by 0.1. Most hardly moved, and a few by 1 eV or more. Those starts moved HSE06's vertical levels by 0.4 eV, and formation energies in both HSE06 and r²SCAN by 0.2, apart from two sites in Si₃N₄. Where we compared them, HSE06's gaps of such cells lay from about 1.5 eV under measured ones (SiO₂ and AlN) to about 1 over (Nb₂O₅), so whether a level near an edge is in a real film's gap isn't settled.", "check_against_measurements": "In HSE06, eleven vertical levels in amorphous oxides were 0.9 eV from measured absorption, photoemission and detrapping energies (root mean square), which misses our bar of 0.6, though an absorption also has the attraction that these leave out. The error in a change was 1.2 eV, against 2.1 for predicting none. HSE06's thermodynamic levels in two silicate glasses failed against redox potentials in melts: under 80% of pairs were in order, and changes were worse than predicting none. A melt compensates each charge and these cells don't, and the errors follow the defect's charge, by about 1 eV for each unit.", "definitions": "A level is the Fermi level at which two relaxed charges are equal in energy, whatever barrier lies between them. A vertical level keeps the atoms of its first charge, and has no attraction between electron and hole. Each method's edges are its own highest filled and lowest empty levels of the same cell with nothing added. They can be tail states, and they and the film's own traps can lie on the miscoordinated atoms that a fast quench leaves. U is the level at which a charge gains an electron less that at which it loses one. It is given only at sites where every carrier is on or beside the defect, so its mean needn't be the difference of the mean levels. A carrier counts as spread if under about half of it lies in a sphere of 15 atoms' volume. So small a cell can't hold a shallow, hydrogen-like state. A state with no unpaired electron is spin-restricted. Each method has its own state of each charge, which is the lowest that it found, except that one with a spread carrier has to be 0.7 eV lower to count, and one with a carrier trapped elsewhere 0.5 eV. Charges that weren't tried can be lower, as the film itself can trap further carriers. A bond is any contact within 0.45 Å of the covalent radii's sum that no third atom bridges at over 80°. Formation energies have the Fermi level at the method's own valence edge, and exchange atoms with F₂ molecules. They leave out what the glass itself gained, where undoing the defect shows a gain. An atom's spin or share is that in its Voronoi cell.", "charges_tried": ["0", "−1"], "site": "3 of 6", "place_angstrom": [3.9, 2.45, 3.61], "the_host_cells_atoms_by_number_of_bonds_in_r2scan": {"Ga": {"4": 22, "5": 18, "6": 2}, "O": {"2": 3, "3": 56, "4": 4}}, "structure_before_relaxing_made_from_the_r2scan_host": {"lattice_angstrom": [[10.806, -0.07, -0.035], [-0.07, 10.583, -0.112], [-0.035, -0.112, 10.745]], "positions_angstrom": {"Ga1": [9.25, 9.66, 7.67], "Ga2": [9.23, 6.94, 7.1], "Ga3": [9.33, 4.71, 9.43], "Ga4": [7.07, 9.95, 10.01], "Ga5": [5.19, 6.93, 9.35], "Ga6": [2.98, 9.05, 2.95], "Ga7": [3.52, 6.32, 3.69], "Ga8": [4.7, 2.98, 5.58], "Ga9": [5.3, 7.41, 1.64], "Ga10": [4.58, 8.32, 5.96], "Ga11": [6.98, 2.64, 0.25], "Ga12": [6.96, 1.22, 7.16], "Ga13": [1.47, 4.55, 2.58], "Ga14": [0.19, 9.32, 2.29], "Ga15": [6.44, 6.15, 4.71], "Ga16": [2.56, 6.43, 0.53], "Ga17": [10.35, 1.29, 6.19], "Ga18": [8.07, 5.56, 0.99], "Ga19": [10.37, 1.89, 3.12], "Ga20": [6.03, 4.12, 8.46], "Ga21": [1.74, 10.31, -0.12], "Ga22": [2.32, 7.9, 8.3], "Ga23": [1.24, 3.4, 8.19], "Ga24": [3.61, 5.46, 6.91], "Ga25": [7.68, 8.98, 5.11], "Ga26": [8.5, 3.92, 6.48], "Ga27": [1.06, 5.81, 5.72], "Ga28": [9.66, 6.29, 3.71], "Ga29": [7.96, 0.65, 2.39], "Ga30": [4.7, 3.48, 2.39], "Ga31": [4.65, 10.1, 8.8], "Ga32": [5.39, 0.29, 4.36], "Ga33": [8.11, 8.37, 2.28], "Ga34": [7.47, 3.68, 3.42], "Ga35": [2.36, 1.11, 4.75], "Ga36": [1.15, 9.05, 5.66], "Ga37": [2.24, 0.47, 7.78], "Ga38": [9.81, 0.41, 0.25], "Ga39": [1.0, 3.13, 0.18], "Ga40": [4.85, 0.37, 1.41], "Ga41": [10.54, 7.56, 10.1], "Ga42": [3.93, 2.06, 10.05], "O43": [7.3, 3.02, 7.6], "O44": [4.03, 2.16, 1.29], "O45": [7.8, 7.31, 4.15], "O46": [8.97, 5.25, 7.72], "O47": [2.43, 10.4, 5.97], "O48": [5.88, 9.41, 5.22], "O49": [7.6, 4.71, 5.08], "O50": [1.52, 7.55, 6.65], "O51": [6.42, -0.01, 8.35], "O52": [4.71, 4.01, 7.12], "O53": [0.65, 1.14, 10.65], "O54": [0.64, 2.98, 2.08], "O55": [6.47, 5.82, 8.82], "O56": [2.88, 5.59, 5.24], "O57": [3.67, 0.01, 10.57], "O58": [6.49, 3.72, 1.75], "O59": [2.41, 3.07, 9.69], "O60": [0.94, 1.73, 7.51], "O61": [1.57, 7.26, 9.98], "O62": [0.52, 1.32, 4.57], "O63": [8.13, 8.39, 6.76], "O64": [10.63, 9.95, 6.46], "O65": [3.3, 4.61, 2.74], "O66": [6.13, 0.89, 2.8], "O67": [9.85, 7.72, 2.46], "O68": [3.65, 0.28, 3.68], "O69": [5.66, 8.67, 9.78], "O70": [8.1, 9.8, 3.56], "O71": [9.49, 6.14, 10.61], "O72": [8.54, 1.73, 0.84], "O73": [4.73, 9.13, 1.98], "O74": [5.32, 6.62, 6.1], "O75": [4.41, 6.54, 0.26], "O76": [7.93, 4.1, 10.45], "O77": [6.15, 0.88, 0.12], "O78": [3.61, 6.48, 8.43], "O79": [10.01, 7.96, 8.4], "O80": [10.68, 3.52, 9.43], "O81": [7.88, 9.71, 0.99], "O82": [1.64, 4.89, 7.27], "O83": [8.57, 0.55, 6.6], "O84": [5.33, 6.34, 3.2], "O85": [2.98, 2.71, 5.21], "O86": [10.66, 9.24, 0.26], "O87": [1.43, 5.0, 0.78], "O88": [1.9, 9.82, 1.63], "O89": [10.09, 0.29, 2.22], "O90": [3.86, 1.15, 8.33], "O91": [1.13, 9.03, 3.87], "O92": [0.55, 5.44, 3.86], "O93": [7.11, 7.12, 1.27], "O94": [5.56, 3.56, 4.05], "O95": [5.72, 1.45, 5.79], "O96": [3.53, 8.1, 4.49], "O97": [8.68, 5.05, 2.66], "O98": [2.68, 7.2, 2.23], "O99": [8.57, 2.17, 3.53], "O100": [9.99, 3.09, 6.06], "O101": [3.92, 8.87, 7.59], "O102": [8.78, 10.36, 9.31], "O103": [1.69, 9.66, 8.81], "O104": [5.48, 3.07, 9.85], "O105": [10.1, 6.5, 5.55], "F106": [3.9, 2.45, 3.61]}}, "gap_in_hse06_ev": 3.79, "gap_in_r2scan_ev": 2.62, "levels": [{"charges": "0/−1", "above_valence_edge_in_hse06_ev": 1.13, "below_conduction_edge_in_hse06_ev": 2.66, "above_valence_edge_in_r2scan_ev": 0.38, "notes_on_hse06": ["Here the spin changes on the atoms beside the F, and hardly on the F itself."]}], "vertical_levels": [{"from_charge": "0", "to_charge": "−1", "above_valence_edge_in_hse06_ev": 2.71, "below_conduction_edge_in_hse06_ev": 1.08}], "states_in_hse06": [{"charge": "0", "unpaired_electrons": 1, "carriers": "on or beside the defect", "lowest_of_the_charges_tried_at_fermi_levels": "below 1.13 eV", "formation_energy_in_hse06_ev": -0.69, "formation_energy_in_r2scan_ev": -1.1, "bonds_of_the_added_F": "Ga at 1.95, Ga at 2.05 Å", "atoms_with_most_spin": [{"atom": "O85", "spin": 0.89, "from_the_added_atom_angstrom": 2.3, "bonds": "Ga at 1.88, Ga at 1.94 Å"}], "unpaired_electrons_tried_in_either_method": [1], "starts": {"HSE06": 1, "r²SCAN": 15}, "largest_force_ev_per_angstrom": 0.04, "relaxed_positions_of_atoms_that_moved_over_0.15_angstrom": {"Ga1": [9.29, 9.53, 7.74], "Ga8": [4.82, 3.03, 5.67], "Ga13": [1.57, 4.36, 2.62], "Ga15": [6.53, 6.31, 4.69], "Ga24": [4.0, 5.69, 6.81], "Ga25": [7.78, 9.19, 5.22], "Ga28": [9.83, 6.26, 3.65], "O45": [7.86, 7.45, 4.2], "O52": [4.87, 4.12, 7.12], "O54": [0.37, 3.07, 2.0], "O56": [3.02, 5.49, 5.27], "O65": [3.4, 4.79, 2.55], "O74": [5.42, 6.77, 6.1], "O82": [1.4, 4.88, 7.29], "O83": [8.47, 0.36, 6.49], "O85": [3.03, 2.48, 5.87], "O92": [0.71, 5.43, 3.85], "O94": [5.44, 3.47, 4.04], "O100": [9.82, 2.96, 5.98], "F106": [2.38, 2.79, 3.66]}}, {"charge": "−1", "unpaired_electrons": 0, "lowest_of_the_charges_tried_at_fermi_levels": "above 1.13 eV", "formation_energy_in_hse06_ev": 0.44, "formation_energy_in_r2scan_ev": -0.72, "correction_included_in_hse06_ev": 0.11, "bonds_of_the_added_F": "Ga at 1.97, Ga at 1.98 Å", "unpaired_electrons_tried_in_either_method": [0], "starts": {"HSE06": 1, "r²SCAN": 12}, "largest_force_ev_per_angstrom": 0.027, "relaxed_positions_of_atoms_that_moved_over_0.15_angstrom": {"Ga10": [4.6, 8.5, 5.94], "Ga13": [1.56, 4.32, 2.6], "Ga15": [6.54, 6.31, 4.69], "Ga24": [4.05, 5.72, 6.8], "Ga25": [7.78, 9.22, 5.22], "Ga28": [9.85, 6.25, 3.63], "Ga35": [2.32, 1.27, 4.73], "O45": [7.84, 7.48, 4.19], "O52": [4.89, 4.14, 7.09], "O54": [0.22, 3.16, 1.94], "O56": [3.01, 5.54, 5.31], "O60": [0.78, 1.65, 7.57], "O65": [3.38, 4.77, 2.61], "O74": [5.44, 6.81, 6.1], "O82": [1.26, 4.92, 7.32], "O83": [8.45, 0.37, 6.48], "O85": [2.92, 2.51, 5.9], "O92": [0.73, 5.41, 3.85], "O94": [5.4, 3.41, 4.08], "O100": [9.81, 2.95, 5.99], "F106": [2.29, 2.63, 3.31]}}]}